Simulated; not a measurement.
{"formula": "YOF", "space_group": "R-3m", "property": "a dopant's or impurity's charge states, levels and formation energy", "of": {"defect": "Pd on Y's site"}, "series": ["Guests on Y's site in YOF (R-3m)", "Pd on Y's site in different crystals"], "results": {"r²SCAN": {"method": {"name": "r²SCAN supercell at one k-point, searched from several starting structures in PBEsol, corrected for its size, and set against HSE06's band edges, with the energies of the states that are stable or nearly so from a larger supercell of 132 atoms", "program": "VASP 6.6.1 for the supercells and the alignment of the band edges, and our DFT code for the host's permittivities, gap in HSE06 and competing phases, with our own scripts for the search, the relaxations and the size correction", "known_error": "As it's run here, against 33 measured levels of 4d and 5d metals on a site (21 in Si or Ge), this method was 0.18 eV off on average, or 14% of the gap (35% at worst), and mostly too high, where guessing mid-gap is 26% off. Any that it didn't find in the gap (5) count as at its edge. That passed our mark. The tests of the method as it's run here weren't blind: the calculation, and our rules for which values count, were refined after results on those cases had been seen, though nothing was fitted to them. Formation energies were checked only for 8 interstitial 3d metals in Si, and were 0.43 eV (16%) from measured ones on average, and mostly too low.", "formation_energies": "They are VASP's, all lowered by 0.06 eV, which is our DFT code's difference from it on single points at a charge of −1, each with its own elements. That is because VASP's PAW files here are lighter."}, "values": {"host_band_gap_in_HSE06_eV": 6.64, "stable_charges": [1, 0, -1, -2, -3], "further_charges_may_be_stable": true, "transition_levels": [{"charges": "+1/0", "above_valence_band_eV": 1.66, "below_conduction_band_eV": 4.98}, {"charges": "0/-1", "above_valence_band_eV": 1.78, "below_conduction_band_eV": 4.86}, {"charges": "-1/-2", "above_valence_band_eV": 4.13, "below_conduction_band_eV": 2.51}, {"charges": "-2/-3", "above_valence_band_eV": 5.02, "below_conduction_band_eV": 1.62}], "formation_energy_with_fermi_level_at_valence_band_top_eV": {"+1": 1.27, "0": 2.93, "-1": 4.71, "-2": 8.84, "-3": 13.86}, "formation_energy_with_fermi_level_in_mid_gap_eV": 1.39, "growth_for_these_energies": {"favours_the_defect": "most", "chemical_potentials_from_elements_at_0_K_eV": {"Pd": -0.08, "Y": -8.27}, "in_equilibrium_with": ["O₂ gas at 1000 K and 1 bar", "solid PdO from the Materials Project", "solid Y₃O₂F₅ (structure by analogy)"]}, "unpaired_electrons": {"+1": 2, "0": 1, "-1": 0, "-2": 1, "-3": 0}, "capture_of_a_carrier": {"charge_before": -2, "captures": "hole", "zero_phonon_line_eV": 4.13, "relaxation_energy_eV": 1.48, "mean_phonon_energy_meV": 54, "huang_rhys_factor": 27.4, "classical_barrier_to_nonradiative_capture_eV": 1.19, "emission_peak_if_radiative_eV": 2.65, "emission_width_at_300_K_eV": 0.75}}, "bader_charges": {"method": "Bader's partition of r²SCAN's density in our DFT code, on VASP's structures and spins, in units of e. They are usually much smaller than formal charges.", "by_the_cell's_charge": {"+3": {"guest": 1.6, "atom_that_it_replaces": 2.29, "nearest_neighbours": [{"element": "O", "count": 3, "mean_charge": -0.88, "in_the_perfect_crystal": -1.44}, {"element": "F", "count": 3, "mean_charge": -0.77, "in_the_perfect_crystal": -0.85}]}, "+1": {"guest": 1.46, "atom_that_it_replaces": 2.29, "nearest_neighbours": [{"element": "O", "count": 4, "mean_charge": -1.14, "in_the_perfect_crystal": -1.44}, {"element": "F", "count": 1, "mean_charge": -0.77, "in_the_perfect_crystal": -0.85}]}, "0": {"guest": 1.2, "atom_that_it_replaces": 2.29, "nearest_neighbours": [{"element": "O", "count": 3, "mean_charge": -1.17, "in_the_perfect_crystal": -1.44}, {"element": "F", "count": 1, "mean_charge": -0.78, "in_the_perfect_crystal": -0.85}]}, "−1": {"guest": 0.86, "atom_that_it_replaces": 2.29, "nearest_neighbours": [{"element": "O", "count": 3, "mean_charge": -1.27, "in_the_perfect_crystal": -1.44}, {"element": "F", "count": 1, "mean_charge": -0.78, "in_the_perfect_crystal": -0.85}]}, "−2": {"guest": 0.51, "atom_that_it_replaces": 2.29, "nearest_neighbours": [{"element": "O", "count": 3, "mean_charge": -1.34, "in_the_perfect_crystal": -1.44}, {"element": "F", "count": 1, "mean_charge": -0.83, "in_the_perfect_crystal": -0.85}]}, "−3": {"guest": -0.03, "atom_that_it_replaces": 2.29, "nearest_neighbours": [{"element": "O", "count": 2, "mean_charge": -1.35, "in_the_perfect_crystal": -1.44}]}}}, "second_code": {"method": "Our DFT code repeated the stable states in r²SCAN as single points on VASP's structures and spins, with its own PAW files and its own energies of the elements. It then searched each for a lower electronic state, with the spin free and the atoms held. The structures, the band edges, any change in a larger supercell and any hydrogen-like estimate are taken from the first calculation, so those aren't checked.", "levels_above_valence_band": {"(+1/0)": {"VASP_eV": 1.66, "dft_eV": 1.65, "difference_as_percent_of_the_gap": -0.2}, "(0/−1)": {"VASP_eV": 1.78, "dft_eV": 1.78, "difference_as_percent_of_the_gap": 0.0}, "(−1/−2)": {"VASP_eV": 4.13, "dft_eV": 4.11, "difference_as_percent_of_the_gap": -0.4}, "(−2/−3)": {"VASP_eV": 5.02, "dft_eV": 5.0, "difference_as_percent_of_the_gap": -0.2}}, "formation_energy_from_the_elements_in_mid_gap": {"VASP_eV": 9.63, "dft_eV": 9.57, "difference_as_percent": -0.6}, "search_by_charge": {"+3": "It found no state more than 0.05 eV lower.", "+1": "It found no state more than 0.05 eV lower.", "0": "It found no state more than 0.05 eV lower.", "−1": "It found no state more than 0.05 eV lower.", "−2": "It found no state more than 0.05 eV lower.", "−3": "It found no state more than 0.05 eV lower."}}, "g0w0": {"method": "Our DFT code ran G₀W₀ from r²SCAN, without spin–orbit coupling, on the host's own cell, with a k-mesh of 8×8×4, and on the defect's closed shells, with the supercell's 66 sites and one k-point. A closed shell's quasiparticle gives the level with the atoms held, and our own code corrects that for the cell's size, taking its charge as a point. VASP's energy of the relaxation that follows is added where an electron leaves, and subtracted where one arrives. A level that takes several electrons at once is the mean of its steps. These levels weren't converged in the cell's size or checked against measurements, and a d or f level can depend strongly on the functional from which G₀W₀ starts.", "host's_gap_eV": 7.62, "levels": {"(0/−1)": {"r²SCAN's_level_as_percent_of_HSE06's_gap": 27, "G₀W₀'s_level_above_its_valence_band_eV": 1.97, "as_percent_of_its_gap": 26, "steps": [{"from_charge": -1, "to_charge": 0, "G₀W₀'s_level_with_the_atoms_held_eV": 1.06, "r²SCAN's_relaxation_energy_eV": 0.91}]}, "(−1/−2)": {"r²SCAN's_level_as_percent_of_HSE06's_gap": 62, "G₀W₀'s_level_above_its_valence_band_eV": 4.44, "as_percent_of_its_gap": 58, "steps": [{"from_charge": -1, "to_charge": -2, "G₀W₀'s_level_with_the_atoms_held_eV": 6.0, "r²SCAN's_relaxation_energy_eV": 1.56}]}, "(−2/−3)": {"r²SCAN's_level_as_percent_of_HSE06's_gap": 76, "G₀W₀'s_level_above_its_valence_band_eV": 5.56, "as_percent_of_its_gap": 73, "steps": [{"from_charge": -3, "to_charge": -2, "G₀W₀'s_level_with_the_atoms_held_eV": 3.93, "change_in_a_larger_supercell_eV": 0.01}]}}}}, "HSE06": {"method": {"name": "HSE06 supercell at one k-point, with the atoms relaxed from where r²SCAN left them after a search in PBEsol, and corrected for its size, with r²SCAN's changes of energy in a larger supercell of 132 atoms", "program": "Our DFT code, after the semilocal runs in VASP 6.6.1, with our own scripts for the search, the relaxations and the size correction", "known_error": "As it's run here, against 33 measured levels of 4d and 5d metals on a site (21 in Si or Ge), this method was 0.12 eV off on average, or 10% of the gap (32% at worst), and mostly too high, where guessing mid-gap is 26% off. Any that it didn't find in the gap (6) count as at its edge. That passed our mark. The tests of the method as it's run here weren't blind: the calculation, and our rules for which values count, were refined after results on those cases had been seen, though nothing was fitted to them."}, "values": {"host_band_gap_eV": 6.64, "stable_charges": [1, 0, -1, -2, -3], "further_charges_may_be_stable": true, "transition_levels": [{"charges": "+1/0", "above_valence_band_eV": 1.35, "below_conduction_band_eV": 5.29}, {"charges": "0/-1", "above_valence_band_eV": 1.57, "below_conduction_band_eV": 5.07}, {"charges": "-1/-2", "above_valence_band_eV": 4.05, "below_conduction_band_eV": 2.59}, {"charges": "-2/-3", "above_valence_band_eV": 5.08, "below_conduction_band_eV": 1.56}], "capture_of_a_carrier": {"charge_before": -2, "captures": "hole", "zero_phonon_line_eV": 4.05, "relaxation_energy_eV": 1.68, "mean_phonon_energy_meV": 55, "huang_rhys_factor": 30.3, "classical_barrier_to_nonradiative_capture_eV": 0.84, "emission_peak_if_radiative_eV": 2.37, "emission_width_at_300_K_eV": 0.81}}}, "DD-RSH-CAM": {"method": {"name": "DD-RSH-CAM supercell at one k-point, with the atoms relaxed from where r²SCAN left them after a search in PBEsol, and corrected for its size, with r²SCAN's changes of energy in a larger supercell of 132 atoms", "program": "Our DFT code, after the semilocal runs in VASP 6.6.1, with our own scripts for the search, the relaxations and the size correction", "known_error": "As it's run here, against 31 measured levels of 4d and 5d metals on a site (21 in Si or Ge), this method was 0.17 eV off on average, or 13% of the gap (32% at worst), and mostly too high, where guessing mid-gap is 25% off. Any that it didn't find in the gap (6) count as at its edge. That passed our mark. It gave no value for 2 more. The tests of the method as it's run here weren't blind: the calculation, and our rules for which values count, were refined after results on those cases had been seen, though nothing was fitted to them."}, "values": {"host_band_gap_eV": 8.52, "stable_charges": null, "transition_levels": [{"charges": "0/-1", "above_valence_band_eV": 2.58, "below_conduction_band_eV": 5.95}, {"charges": "-1/-2", "above_valence_band_eV": 5.06, "below_conduction_band_eV": 3.47}, {"charges": "-2/-3", "above_valence_band_eV": 6.67, "below_conduction_band_eV": 1.86}], "capture_of_a_carrier": {"charge_before": -2, "captures": "hole", "zero_phonon_line_eV": 5.06, "relaxation_energy_eV": 1.92, "mean_phonon_energy_meV": 55, "huang_rhys_factor": 34.7, "classical_barrier_to_nonradiative_capture_eV": 1.29, "emission_peak_if_radiative_eV": 3.14, "emission_width_at_300_K_eV": 0.86}}}}, "formation_energy_from_the_elements_in_mid_gap": {"about": "The guest comes from its element at 0 K, and any atom that it replaces returns to its own, so no compound limits their chemical potentials. The Fermi level is in the middle of HSE06's gap, and each method has its own lowest charge there. The elements have r²SCAN's structures and magnetic orders in each method, but for weak moments and moves worth under 0.05 eV, and any change that r²SCAN found in a larger supercell is added in each. Unless it's noted otherwise, the r²SCAN and rev-vdW-DF2 values are VASP's, shifted by our DFT code's difference from it on single points in r²SCAN. The HSE06 value comes from the same code and supercells as its levels, with no dispersion forces. The rev-vdW-DF2 value comes from single points in VASP on r²SCAN's structures and spins, at each charge within 0.5 eV of the lowest in r²SCAN. HSE06's and rev-vdW-DF2's formation energies haven't been checked against measurements. HSE06's value rests on elemental Pd and Y, and a hybrid is poorly suited to a metal with partly filled d bands.", "r²SCAN": {"program": "VASP, shifted towards our DFT code", "charge": -1, "energy_eV": 9.57}, "HSE06": {"program": "our DFT code", "charge": -1, "energy_eV": 9.13, "by_charge_with_fermi_level_at_valence_band_top_eV": {"+1": 9.53, "0": 10.88, "−1": 12.45, "−2": 16.5, "−3": 21.59}}, "rev-vdW-DF2": {"program": "VASP, shifted towards our DFT code", "charge": -1, "energy_eV": 9.3}, "agreement": {"on_the_sign": "they agree", "spread_eV": 0.44, "spread_as_percent_of_the_mean_size": 5}}, "explaining_quantities": {"about": "These are for the first supercell, and the charges that came out stable, except those whose energy is only an estimate. Each functional relaxes from the last one's structure, and stops once it's predicted to gain under 8 meV more (16 in r²SCAN, after its first step), so distances may be a few hundredths of an Å off its own minimum, or still the last one's. One k-point can split bonds that should be equal, by as much as 6% for a soft centre in a narrow gap, and so a splitting of that size doesn't show a real distortion. A guest's move off its site may be false too. Orbitals are Kohn–Sham ones at the supercell's one k-point, which misses the band edges, and count from that functional's own valence-band top with no correction for the cell's charge, so they aren't transition levels. The nearest atoms needn't all be bonded.", "host_band_edges_on_r²SCAN's_structure_with_the_mean_potentials_aligned": {"r²SCAN": {"valence_band_top_eV": 0.0, "conduction_band_bottom_eV": 5.5}, "HSE06": {"valence_band_top_eV": -0.74, "conduction_band_bottom_eV": 5.89}}, "host_static_permittivity_in_r²SCAN_principal_values": [11.8, 12.6, 12.6], "r²SCAN": {"moments_and_shares": "within VASP's atomic spheres", "nearest_atoms_of_the_replaced_atom_Å": {"O": [2.26, 2.26, 2.26, 2.27], "F": [2.42, 2.43, 2.43, 2.43]}, "by_charge": {"+3": {"is_settled": false, "nearest_atoms_Å": {"O": [1.9, 1.93, 1.94, 2.69], "F": [2.16, 2.17, 2.18, 2.54]}, "guest_off_its_site_Å": 0.3, "largest_move_of_a_host_atom_Å": 1.48, "the_cell's_moment_μB": 0, "highest_filled_orbital": {"eV": 0.03, "percent_on_the_guest": 8}, "lowest_empty_orbital": {"eV": 1.61, "percent_on_the_guest": 54}}, "+1": {"nearest_atoms_Å": {"O": [1.95, 2.03, 2.04], "F": [2.16, 2.84, 2.85, 2.86]}, "guest_off_its_site_Å": 0.23, "largest_move_of_a_host_atom_Å": 0.49, "the_cell's_moment_μB": 2, "moment_on_the_guest_μB": 0.95, "highest_filled_orbital": {"eV": 0.18, "percent_on_the_guest": 39}, "lowest_empty_orbital": {"eV": 1.4, "percent_on_the_guest": 53}}, "0": {"nearest_atoms_Å": {"O": [1.92, 1.92, 1.98, 3.07], "F": [2.1, 3.06, 3.14, 3.17]}, "guest_off_its_site_Å": 0.84, "largest_move_of_a_host_atom_Å": 0.17, "the_cell's_moment_μB": 1, "moment_on_the_guest_μB": 0.56, "highest_filled_orbital": {"eV": 0.35, "percent_on_the_guest": 18}, "lowest_empty_orbital": {"eV": 1.01, "percent_on_the_guest": 58}}, "-1": {"nearest_atoms_Å": {"O": [1.98, 2.0, 2.0], "Y": [3.05, 3.06, 3.14, 3.14]}, "guest_off_its_site_Å": 1.06, "largest_move_of_a_host_atom_Å": 0.22, "the_cell's_moment_μB": 0, "highest_filled_orbital": {"eV": 0.92, "percent_on_the_guest": 62}, "lowest_empty_orbital": {"eV": 3.54, "percent_on_the_guest": 61}}, "-2": {"nearest_atoms_Å": {"O": [2.1, 2.1, 2.19], "F": [2.34], "Y": [3.0, 3.02, 3.14, 3.14]}, "guest_off_its_site_Å": 0.99, "largest_move_of_a_host_atom_Å": 0.28, "the_cell's_moment_μB": 1, "moment_on_the_guest_μB": 0.74, "highest_filled_orbital": {"eV": 2.54, "percent_on_the_guest": 63}, "lowest_empty_orbital": {"eV": 4.15, "percent_on_the_guest": 73}}, "-3": {"nearest_atoms_Å": {"O": [2.62], "F": [2.76], "Y": [2.92, 2.97, 2.98, 2.99]}, "guest_off_its_site_Å": 1.11, "largest_move_of_a_host_atom_Å": 0.87, "the_cell's_moment_μB": 0, "highest_filled_orbital": {"eV": 2.96, "percent_on_the_guest": 74}, "lowest_empty_orbital": {"eV": 5.67, "percent_on_the_guest": 8}}}}, "HSE06": {"moments_and_shares": "Hirshfeld's and Voronoi's, in our DFT code", "nearest_atoms_of_the_replaced_atom_Å": {"O": [2.26, 2.26, 2.26, 2.26], "F": [2.43, 2.43, 2.43, 2.43]}, "by_charge": {"+3": {"is_settled": false, "nearest_atoms_Å": {"O": [1.88, 1.9, 1.9, 2.67], "F": [2.14, 2.17, 2.18, 2.57]}, "guest_off_its_site_Å": 0.29, "largest_move_of_a_host_atom_Å": 1.49, "the_cell's_moment_μB": 0, "highest_filled_orbital": {"eV": 0.02, "percent_on_the_guest": 4}, "lowest_empty_orbital": {"eV": 3.08, "percent_on_the_guest": 47}}, "+1": {"nearest_atoms_Å": {"O": [1.93, 2.02, 2.03, 2.04], "F": [2.16, 2.85, 2.85, 2.86]}, "guest_off_its_site_Å": 0.23, "largest_move_of_a_host_atom_Å": 0.5, "the_cell's_moment_μB": 2, "moment_on_the_guest_μB": 0.96, "highest_filled_orbital": {"eV": 0.11, "percent_on_the_guest": 28}, "lowest_empty_orbital": {"eV": 2.69, "percent_on_the_guest": 46}}, "0": {"nearest_atoms_Å": {"O": [1.9, 1.9, 1.95, 3.09], "F": [2.1, 3.1, 3.16, 3.18]}, "guest_off_its_site_Å": 0.83, "largest_move_of_a_host_atom_Å": 0.19, "the_cell's_moment_μB": 1, "moment_on_the_guest_μB": 0.6, "highest_filled_orbital": {"eV": 0.29, "percent_on_the_guest": 9}, "lowest_empty_orbital": {"eV": 2.35, "percent_on_the_guest": 57}}, "-1": {"nearest_atoms_Å": {"O": [1.96, 2.0, 2.0], "Y": [3.04, 3.05, 3.14, 3.14]}, "guest_off_its_site_Å": 1.06, "largest_move_of_a_host_atom_Å": 0.23, "the_cell's_moment_μB": 0, "highest_filled_orbital": {"eV": 0.67, "percent_on_the_guest": 51}, "lowest_empty_orbital": {"eV": 5.04, "percent_on_the_guest": 54}}, "-2": {"nearest_atoms_Å": {"O": [2.11, 2.11, 2.18], "F": [2.35], "Y": [3.0, 3.02, 3.16, 3.16]}, "guest_off_its_site_Å": 0.96, "largest_move_of_a_host_atom_Å": 0.28, "the_cell's_moment_μB": 1, "moment_on_the_guest_μB": 0.75, "highest_filled_orbital": {"eV": 2.35, "percent_on_the_guest": 53}, "lowest_empty_orbital": {"eV": 5.69, "percent_on_the_guest": 65}}, "-3": {"nearest_atoms_Å": {"O": [2.61], "F": [2.75], "Y": [2.9, 2.97, 2.97, 2.99]}, "guest_off_its_site_Å": 1.1, "largest_move_of_a_host_atom_Å": 0.85, "the_cell's_moment_μB": 0, "highest_filled_orbital": {"eV": 3.03, "percent_on_the_guest": 64}, "lowest_empty_orbital": {"eV": 6.72, "percent_on_the_guest": 12}}}}, "DD-RSH-CAM": {"moments_and_shares": "Hirshfeld's and Voronoi's, in our DFT code", "nearest_atoms_of_the_replaced_atom_Å": {"O": [2.26, 2.26, 2.26, 2.26], "F": [2.43, 2.43, 2.43, 2.43]}, "by_charge": {"+4": {"is_settled": false, "nearest_atoms_Å": {"O": [1.86, 1.86, 1.9, 2.59], "F": [1.96, 2.2, 2.21, 2.61]}, "guest_off_its_site_Å": 0.38, "largest_move_of_a_host_atom_Å": 1.41, "the_cell's_moment_μB": 1, "moment_on_the_guest_μB": 0.01, "highest_filled_orbital": {"eV": 0.0, "percent_on_the_guest": 0}, "lowest_empty_orbital": {"eV": 4.52, "percent_on_the_guest": 3}}, "+3": {"is_settled": false, "nearest_atoms_Å": {"O": [1.87, 1.87, 1.88, 2.65], "F": [2.1, 2.18, 2.18, 2.64]}, "guest_off_its_site_Å": 0.3, "largest_move_of_a_host_atom_Å": 1.52, "the_cell's_moment_μB": 0, "highest_filled_orbital": {"eV": -0.01, "percent_on_the_guest": 1}, "lowest_empty_orbital": {"eV": 5.27, "percent_on_the_guest": 48}}, "0": {"is_settled": false, "nearest_atoms_Å": {"O": [1.9, 1.9, 1.94, 3.13], "F": [2.09, 3.14], "Y": [3.17, 3.19]}, "guest_off_its_site_Å": 0.85, "largest_move_of_a_host_atom_Å": 0.22, "the_cell's_moment_μB": 1, "moment_on_the_guest_μB": 0.68, "highest_filled_orbital": {"eV": 0.26, "percent_on_the_guest": 5}, "lowest_empty_orbital": {"eV": 4.58, "percent_on_the_guest": 62}}, "-1": {"is_settled": false, "nearest_atoms_Å": {"O": [1.95, 1.99, 1.99], "F": [2.04], "Y": [3.05, 3.05, 3.14, 3.14]}, "guest_off_its_site_Å": 1.06, "largest_move_of_a_host_atom_Å": 0.27, "the_cell's_moment_μB": 0, "highest_filled_orbital": {"eV": 0.47, "percent_on_the_guest": 34}, "lowest_empty_orbital": {"eV": 7.42, "percent_on_the_guest": 55}}, "-2": {"is_settled": false, "nearest_atoms_Å": {"O": [2.14, 2.14, 2.2], "F": [2.35, 3.18], "Y": [3.05, 3.07, 3.2]}, "guest_off_its_site_Å": 0.89, "largest_move_of_a_host_atom_Å": 0.28, "the_cell's_moment_μB": 1, "moment_on_the_guest_μB": 0.81, "highest_filled_orbital": {"eV": 2.1, "percent_on_the_guest": 47}, "lowest_empty_orbital": {"eV": 8.44, "percent_on_the_guest": 50}}, "-3": {"is_settled": false, "nearest_atoms_Å": {"O": [2.08, 2.62], "F": [2.72], "Y": [2.92, 2.98, 2.99, 3.0]}, "guest_off_its_site_Å": 1.09, "largest_move_of_a_host_atom_Å": 0.83, "the_cell's_moment_μB": 0, "highest_filled_orbital": {"eV": 3.51, "percent_on_the_guest": 66}, "lowest_empty_orbital": {"eV": 8.67, "percent_on_the_guest": 8}}}}}, "structure": {"host": {"relaxed_in": "r²SCAN", "relaxed_by": "our DFT code", "cell": {"a": 3.796, "c": 18.899}, "sites": [["Y", "6c", 0, 0, 0.2415], ["O", "6c", 0, 0, 0.1213], ["F", "6c", 0, 0, 0.3695]], "starting_structure": "a measured one from the Crystallography Open Database"}, "defect_in_r²SCAN": {"supercell_vectors_Å": [[7.592, -6.575, 0.0], [-7.592, -2.192, 6.3], [-1.898, -7.671, -6.3]], "the_16_nearest_atoms_from_the_guest_by_charge_Å": {"+3, not settled": [["O", -1.03, 0.59, -1.48], ["O", 0.01, -1.77, -0.77], ["O", 1.53, 0.92, -0.75], ["F", 1.62, -0.94, 1.06], ["F", -0.33, 2.02, 0.72], ["F", -1.89, -0.78, 0.74], ["F", -0.19, 0.13, 2.53], ["O", -0.31, 0.19, -2.67], ["Y", 1.74, -3.17, -0.15], ["Y", 3.63, 0.11, -0.12], ["Y", 1.75, 1.23, -3.07], ["Y", -0.23, -2.14, -3.09], ["Y", 1.65, 3.38, -0.15], ["Y", -2.15, -3.16, -0.11], ["Y", 1.71, -0.95, 3.37], ["Y", -2.05, -0.97, 3.33]], "+1": [["O", -0.01, 0.01, -1.95], ["O", -1.75, 1.01, -0.26], ["O", 1.77, 0.99, -0.27], ["O", 0.0, -2.03, -0.27], ["F", 0.0, 0.01, 2.16], ["F", 0.02, 2.5, 1.35], ["F", -2.16, -1.26, 1.36], ["F", 2.17, -1.26, 1.37], ["Y", 0.01, -2.23, -2.63], ["Y", 1.93, 1.11, -2.64], ["Y", -1.93, 1.11, -2.65], ["Y", -1.84, 3.32, 0.24], ["Y", -3.81, -0.05, 0.25], ["Y", 1.88, 3.32, 0.25], ["Y", 3.82, -0.03, 0.25], ["Y", -1.95, -3.29, 0.25]], "0": [["O", -0.6, -1.82, -0.17], ["O", 1.28, 1.43, -0.17], ["O", -0.59, 0.35, -1.85], ["F", 1.24, -0.73, 1.52], ["F", -0.62, 0.38, 2.98], ["O", -2.65, 1.53, -0.2], ["F", -2.63, -0.83, 1.51], ["F", -0.59, 2.71, 1.53], ["Y", -0.61, -1.89, -2.49], ["Y", 1.33, 1.48, -2.5], ["Y", 3.27, 0.34, 0.43], ["Y", 1.36, -3.0, 0.45], ["O", 1.28, -2.93, -1.81], ["O", 3.2, -1.83, -0.1], ["O", 3.18, 0.37, -1.85], ["F", 1.28, -0.76, -3.47]], "-1": [["O", -0.75, 0.44, -1.77], ["O", -0.81, -1.83, -0.06], ["O", 1.18, 1.62, -0.06], ["F", 1.1, -0.64, 1.62], ["Y", -0.79, -1.79, -2.34], ["Y", 1.15, 1.59, -2.35], ["Y", 3.06, 0.47, 0.5], ["Y", 1.15, -2.88, 0.52], ["F", -0.79, 0.48, 3.1], ["O", -2.88, 1.66, -0.09], ["F", -2.85, -0.73, 1.63], ["F", -0.79, 2.85, 1.66], ["O", 3.03, -1.72, -0.02], ["O", 1.14, -2.85, -1.74], ["O", 3.04, 0.47, -1.78], ["F", 1.11, -0.65, -3.36]], "-2": [["O", 0.77, -1.95, -0.07], ["O", -1.31, 1.64, -0.04], ["O", 0.76, 0.43, -2.0], ["F", -1.37, -0.78, 1.73], ["Y", -1.16, 1.53, -2.3], ["Y", 0.74, -1.78, -2.32], ["Y", -1.17, -2.87, 0.5], ["Y", -3.07, 0.42, 0.53], ["F", 0.71, 0.44, 3.08], ["O", 2.81, 1.63, -0.09], ["F", 2.79, -0.76, 1.64], ["F", 0.72, 2.82, 1.66], ["O", -3.08, 0.43, -1.75], ["O", -3.1, -1.79, -0.06], ["O", -1.19, -2.88, -1.78], ["F", -1.23, -0.69, -3.38]], "-3": [["O", 0.9, -1.84, -0.11], ["O", -1.19, 1.68, -0.01], ["O", 0.96, 0.53, -2.38], ["F", -1.72, -1.01, 1.91], ["Y", -0.99, 1.53, -2.28], ["Y", -1.05, -2.74, 0.46], ["Y", 0.86, -1.65, -2.33], ["Y", -2.92, 0.42, 0.51], ["F", 0.79, 0.49, 3.04], ["O", 2.91, 1.69, -0.12], ["F", 2.92, -0.71, 1.62], ["F", 0.85, 2.89, 1.64], ["O", -2.97, 0.48, -1.78], ["O", -3.04, -1.77, -0.15], ["O", -1.07, -2.82, -1.82], ["F", -1.15, -0.65, -3.42]]}}}, "notes": {"on all the methods": ["Charges from +5 to −3 were calculated, in a supercell of 66 atoms whose images lie 10.0 Å apart. There, at one mean-value k-point, away from Γ, VASP relaxed 137 defect structures with PBEsol, and then, with r²SCAN, the best at each charge that the defect held. A relaxation stops, often at its first step in the second functional, once it is predicted to gain under 4 meV more in the first or 8 meV in the second (16 after its first step), and that gain is counted. One that runs out of steps may have up to 50 meV left. The size correction (after Kumagai and Oba) uses a static permittivity of 11.8 to 12.6 by axis. Of the structures in PBEsol, 68 began from random distortions, at charges of +3, +2, +1, 0, −1, −2 and −3. Where PBEsol left other forms near the best there, the lowest few were relaxed in r²SCAN too. Next, 15 in PBEsol began from the best structure of a nearby charge. Last, at +1, seven in PBEsol began with two of the host's O atoms joined. That stage found no clearly lower state that is counted. Since the first supercell's size can decide between close structures, three more of them, at a charge of +2, were relaxed in r²SCAN in a larger one too. No clearly lower state came of that.", "Only the nearest neighbours are listed, so longer bonds may be left out.", "Every value leaves out spin–orbit coupling, which in r²SCAN hardly changes the host's gap.", "The host was relaxed with its symmetry kept. On a coarser k-mesh that both codes took, VASP's gap with the supercell's PAW files differs from our DFT code's in HSE06 by −0.002 eV (+0.0%), and in DD-RSH-CAM by +0.013 eV (+0.2%).", "DD-RSH-CAM's share of exact exchange comes from the electronic permittivity in r²SCAN, and wasn't made self-consistent. Fitted to the screening in the random-phase approximation on r²SCAN's bands, its inverse range is 1.47 Å⁻¹.", "The search can still miss a lower structure. In 91 settled defects of a random sample, twelve further random starting structures at each charge that they held lowered the least energy at some Fermi level by over 0.1 eV in 11, in r²SCAN's first supercell. The median of those falls was 0.4 eV (17% of the gap), and the largest 1.9 eV. Counting unstable charges too, 27 of 424 states fell by over 0.1 eV. This record's values include no such further random structures.", "To scale any error here, 0.1 eV is 1.5% of this crystal's gap in HSE06. The tests and other runs of ours that the methods' notes cite mostly used earlier builds of the programs."], "on r²SCAN": ["Aligned by the mean electrostatic potential, HSE06's valence-band top lies 0.74 eV below r²SCAN's, and its conduction-band bottom 0.39 eV above r²SCAN's, whose gap is 5.50 eV with the supercell's settings. Unless it is said below, a deep level stays put while those edges move, so its depth changes by that edge's shift.", "With r²SCAN, VASP also relaxed the states that are stable or nearly so in a larger supercell, of 132 atoms whose images lie 12.8 Å apart, and corrected them likewise. That changed their energies by +0.20 eV at +3, +0.17 eV at +2, +0.05 eV at +1, +0.02 eV at 0, +0.03 eV at −1, +0.02 eV at −2 and +0.03 eV at −3. The results include those changes, while the structures and the relaxation that follows a capture are the first cell's. Any other charge takes the change of the nearest one that was repeated. Counting from the valence-band top, the first cell alone gave (+3/+2) at 0.77 eV; (+2/+1) at 0.82 eV; (+1/0) at 1.68 eV; (0/−1) at 1.78 eV; (−1/−2) at 4.14 eV; (−2/−3) at 5.01 eV. Not all of that is settled.", "At a charge of −2, with one unpaired electron and 74% of the atoms' spin on one Pd, it has 3 O at 2.10 to 2.19 Å and 1 F at 2.34 Å, where Y had 4 O at 2.26 Å and 4 F at 2.43 Å (of which 1 O is now 3.25 Å away and 3 F are now 3.19 to 3.35 Å away), and lies 1.0 Å off the site. At a charge of 0, with one unpaired electron and 57% of the atoms' spin on one Pd, it has 3 O at 1.92 to 1.98 Å and 1 F at 2.10 Å, where Y had 4 O at 2.26 Å and 4 F at 2.43 Å (of which 1 O is now 3.07 Å away and 3 F are now 3.06 to 3.17 Å away), and lies 0.8 Å off the site.", "At a charge of −2 the defect can capture a hole from the valence-band top, which frees 4.13 eV. The atoms then move, by 2.2 amu^½ Å in mass-weighted distance, and give 1.48 eV to phonons, so the emission peaks at 2.65 eV. Of that relaxation, 0.44 eV is the correction for the cell's size, mostly for the ions' polarisation beyond it. The motion and its forces are only those within the cell. By the forces that set off that motion, the phonons' mean energy is 54 meV, and so the Huang–Rhys factor is 27. That makes the band 0.66 eV wide at half its height in the cold, and 0.75 eV at 300 K. The two states' parabolas cross 1.2 eV up, which is the classical barrier to capture without light. Any error in HSE06's gap passes into these energies. Stiff modes rule the phonons' mean energy, so the Huang–Rhys factor is a lower bound. This isn't the light of a transition within Pd's own d or f shells, which wasn't calculated. The hole is taken from its band's edge, though by this method it first traps itself in this crystal, by 0.97 eV, which would lower the zero-phonon line by as much. In our tests of an earlier version of this method in GaN, emission peaks were 0.15 to 0.9 eV too low, or 4 to 26% of its gap.", "Where Pd has a partly filled d or f shell, its levels are less sure, since r²SCAN misplaces such a shell.", "At a charge of +3, some of the holes are in a bond between the host's own O atoms. In r²SCAN the lowest such bond that we found in the perfect crystal, calculated likewise, has its own level (+2/0) 0.69 eV above the valence-band top. The defect's state in r²SCAN lies about as low as it would with such holes in such bonds far away, so they are taken as the host's, and that method counts no charge from +3 up. Whether a charge more positive than +1 is stable isn't known, since that turns on an energy that this method can't give.", "These numbers aren't settled, and are only for information. With the Fermi level at the valence-band top, the formation energy came out at 0.54 eV at a charge of +4, −0.16 eV at +3 and 0.57 eV at +2. Counted from the valence-band top, the runs put the level (+3/+1) at 0.72 eV.", "F₂ and O₂ are taken as no richer than at 1000 K and 1 bar, and all else is at 0 K. With the Fermi level less than 2.22 eV below the conduction-band bottom its energy is below zero, so it would form until it had pushed the Fermi level back.", "The charge 0 is stable by only 0.06 eV, which is within this method's error, so it may not be stable at all. HSE06 often makes so wide a gap too narrow, by a few tenths of an eV or, in the widest, by over 2 eV, so levels may lie further from one edge or both than is given, and one just inside the true gap may be missed. The edges' error also passes into the formation energies of charged states, and of those with a shallow or localised carrier.", "The chemical potentials rest on energies at 0 K in r²SCAN, by our DFT code, of the elements, the host and any competing phases, each relaxed within its symmetry and searched for lower magnetic states in small cells. Those phases were picked from lists of known and predicted crystals by earlier calculations and learned potentials' estimates, so one may have been missed. Unmeasured cells that seem to be only the host with a little of the guest weren't counted.", "The potentials depend on a compound of which our lists have no measured structure. If it isn't really so stable, the defect would usually cost less."], "on HSE06": ["Our DFT code then relaxed the perfect cell and eight of the defect's structures in HSE06, on the same lattice. The perfect cell's atoms moved by up to 0.01 Å, which gained 0.02 eV, and the defect's structures were given the same moves beforehand. The valence-band top and the gap of 6.64 eV are HSE06's by our DFT code for the crystal's own cell, whose atoms were relaxed likewise, but on a k-mesh and with its symmetry kept. That hardly changed the gap.", "At a charge of +3, some of the holes are in a bond between the host's own O atoms. In HSE06 the lowest such bond that we found in the perfect crystal, calculated likewise, has its own level (+2/0) 0.91 eV above the valence-band top. The defect's state in HSE06 lies only 0.08 eV lower than it would with such holes in such bonds far away, so they are taken as the host's, and that method counts no charge from +3 up. Whether a charge more positive than +1 is stable isn't known.", "At each structure's end our DFT code searched for a lower electronic state, with the net spin free. The atoms were held in that search, so it can miss a state that is lower only once they have moved. For the states that count it found none more than 0.03 eV lower.", "With r²SCAN, VASP also relaxed the states that are stable or nearly so in a larger supercell, of 132 atoms whose images lie 12.8 Å apart, and corrected them likewise. That changed their energies by +0.20 eV at +3, +0.17 eV at +2, +0.05 eV at +1, +0.02 eV at 0, +0.03 eV at −1, +0.02 eV at −2 and +0.03 eV at −3. HSE06 wasn't run in that cell, and its energies at those charges are given the same changes. Any other charge takes the change of the nearest one that was repeated.", "As the Fermi level rises through the gap, the defect's charge seems to go from +3 to +1, then 0, then −1, then −2, then −3. (+3/+1) isn't settled, and came out 0.95 eV above the valence-band top and 5.69 eV below the conduction-band bottom. It takes more than one electron at once (negative U), and there the charge +2 lies 0.40 eV higher. (+1/0) lies 1.35 eV above the valence-band top and 5.29 eV below the conduction-band bottom. (0/−1) lies 1.57 eV above the valence-band top and 5.07 eV below the conduction-band bottom. (−1/−2) lies 4.05 eV above the valence-band top and 2.59 eV below the conduction-band bottom. (−2/−3) lies 5.08 eV above the valence-band top and 1.56 eV below the conduction-band bottom.", "Counting from the valence-band top, the study from r²SCAN's energies, in the same gap, has (+3/+1) at 0.72 eV; (+1/0) at 1.66 eV; (0/−1) at 1.78 eV; (−1/−2) at 4.13 eV; (−2/−3) at 5.02 eV. Not all of that study's levels are settled.", "At a charge of 0, with one unpaired electron and 59% of the atoms' spin on one Pd, it has 3 O at 1.90 to 1.95 Å and 1 F at 2.10 Å, where Y had 4 O at 2.26 Å and 4 F at 2.43 Å (of which 1 O is now 3.09 Å away and 3 F are now 3.10 to 3.18 Å away), and lies 0.8 Å off the site. At a charge of −2, with one unpaired electron and 74% of the atoms' spin on one Pd, it has 3 O at 2.11 to 2.18 Å and 1 F at 2.35 Å, where Y had 4 O at 2.26 Å and 4 F at 2.43 Å (of which 1 O is now 3.24 Å away and 3 F are now 3.19 to 3.33 Å away), and lies 1.0 Å off the site. At a charge of +1, with two unpaired electrons and 45% of the atoms' spin on one Pd, it has 4 O at 1.93 to 2.04 Å and 1 F at 2.16 Å, where Y had 4 O at 2.26 Å and 4 F at 2.43 Å (of which 3 F are now 2.85 Å away).", "The defect's own relaxation in HSE06 gained 0.40 eV at +4, 0.04 eV at +3, 0.04 eV at +2, 0.01 eV at +1, 0.02 eV at 0, 0.00 eV at −1, 0.01 eV at −2 and 0.01 eV at −3.", "At a charge of −2 the defect can capture a hole from the valence-band top, which frees 4.05 eV. The atoms then move, by 2.5 amu^½ Å in mass-weighted distance, and give 1.68 eV to phonons, so the emission peaks at 2.37 eV. Of that relaxation, 0.44 eV is the correction for the cell's size, mostly for the ions' polarisation beyond it. The motion and its forces are only those within the cell. By the forces that set off that motion, the phonons' mean energy is 55 meV, and so the Huang–Rhys factor is 30. That makes the band 0.72 eV wide at half its height in the cold, and 0.81 eV at 300 K. The two states' parabolas cross 0.84 eV up, which is the classical barrier to capture without light. Any error in HSE06's gap passes into these energies. Stiff modes rule the phonons' mean energy, so the Huang–Rhys factor is a lower bound. This isn't the light of a transition within Pd's own d or f shells, which wasn't calculated. This hybrid's light, as it's calculated here, wasn't checked against measurement.", "Where Pd has a partly filled d or f shell, its levels are less sure, since its starting structures and spins come from semilocal functionals, and a hybrid too can misplace such a shell.", "The charge 0 is stable by only 0.11 eV, which is within this method's error, so it may not be stable at all. HSE06 often makes so wide a gap too narrow, by a few tenths of an eV or, in the widest, by over 2 eV, so levels may lie further from one edge or both than is given, and one just inside the true gap may be missed.", "The search can miss holes that are trapped on separate anions, and the hybrid was given a further start for them only where its notes say so, on one choice of atoms. So a state with several holes may lie lower than any here, by some tenths of an eV or more, which would move or add levels on the valence band's side."], "on DD-RSH-CAM": ["Our DFT code then relaxed the perfect cell and eight of the defect's structures in DD-RSH-CAM, on the same lattice. The perfect cell's atoms moved by up to 0.01 Å, which gained 0.02 eV, and the defect's structures were given the same moves beforehand. The valence-band top and the gap of 8.52 eV are DD-RSH-CAM's by our DFT code for the crystal's own cell, whose atoms were relaxed likewise, but on a k-mesh and with its symmetry kept. That hardly changed the gap. DD-RSH-CAM's share of exact exchange falls from 100% at short range to 31% at long range, which is the inverse of the crystal's electronic permittivity, and is half way between at 0.3 Å.", "A charge of +4 isn't counted, since its last carriers may belong to the host, and stay near the defect only in so small a cell. But it may be a real state of the defect.", "At a charge of +3, some of the holes are in a bond between the host's own O atoms. In DD-RSH-CAM the lowest such bond that we found in the perfect crystal, calculated likewise, has its own level (+2/0) 2.20 eV above the valence-band top. The defect's state in DD-RSH-CAM lies about as low as it would with such holes in such bonds far away, so they are taken as the host's, and that method counts no charge from +3 up. Whether a charge more positive than 0 is stable isn't known.", "At each structure's end our DFT code searched for a lower electronic state, with the net spin free. The atoms were held in that search, so it can miss a state that is lower only once they have moved. For the states that count it found none more than 0.03 eV lower.", "With r²SCAN, VASP also relaxed the states that are stable or nearly so in a larger supercell, of 132 atoms whose images lie 12.8 Å apart, and corrected them likewise. That changed their energies by +0.20 eV at +3, +0.17 eV at +2, +0.05 eV at +1, +0.02 eV at 0, +0.03 eV at −1, +0.02 eV at −2 and +0.03 eV at −3. DD-RSH-CAM wasn't run in that cell, and its energies at those charges are given the same changes. Any other charge takes the change of the nearest one that was repeated.", "As the Fermi level rises through the gap, the defect's charge seems to go from +4 to +3, then 0, then −1, then −2, then −3. (+4/+3) isn't settled, and came out 1.06 eV above the valence-band top and 7.46 eV below the conduction-band bottom. (+3/0) isn't settled, and came out 2.21 eV above the valence-band top and 6.31 eV below the conduction-band bottom. It takes more than one electron at once (negative U), and there the charge +2 lies 0.77 eV higher and +1 lies 0.01 eV higher. (0/−1) lies 2.58 eV above the valence-band top and 5.95 eV below the conduction-band bottom. (−1/−2) lies 5.06 eV above the valence-band top and 3.47 eV below the conduction-band bottom. (−2/−3) lies 6.67 eV above the valence-band top and 1.86 eV below the conduction-band bottom.", "Counting from the valence-band top, the study from r²SCAN's energies, in HSE06's gap of 6.6 eV, has (+3/+1) at 0.72 eV; (+1/0) at 1.66 eV; (0/−1) at 1.78 eV; (−1/−2) at 4.13 eV; (−2/−3) at 5.02 eV. That puts (+3/+1) 5.92 eV, (+1/0) 4.98 eV, (0/−1) 4.86 eV, (−1/−2) 2.51 eV and (−2/−3) 1.62 eV below HSE06's conduction-band bottom. Not all of that study's levels are settled.", "At a charge of −1, it has 3 O at 1.95 to 1.99 Å and 1 F at 2.04 Å, where Y had 4 O at 2.26 Å and 4 F at 2.43 Å (of which 1 O is now 3.38 Å away and 3 F are now 3.29 to 3.42 Å away), and lies 1.1 Å off the site. At a charge of 0, with one unpaired electron and 63% of the atoms' spin on one Pd, it has 3 O at 1.90 to 1.94 Å and 1 F at 2.09 Å, where Y had 4 O at 2.26 Å and 4 F at 2.43 Å (of which 1 O is now 3.13 Å away and 3 F are now 3.14 to 3.21 Å away), and lies 0.8 Å off the site. At a charge of −2, with one unpaired electron and 79% of the atoms' spin on one Pd, it has 3 O at 2.14 to 2.20 Å and 1 F at 2.35 Å, where Y had 4 O at 2.26 Å and 4 F at 2.43 Å (of which 1 O is now 3.23 Å away and 3 F are now 3.18 to 3.31 Å away), and lies 0.9 Å off the site. At a charge of +3, it has 3 O at 1.87 Å and 3 F at 2.10 to 2.18 Å, where Y had 4 O at 2.26 Å and 4 F at 2.43 Å (of which 1 O is now 2.65 Å away and 1 F is now 2.64 Å away), and lies 0.3 Å off the site, and one O atom has moved 1.5 Å off its site, and two O have formed a bond of 1.40 Å.", "The defect's own relaxation in DD-RSH-CAM gained 0.72 eV at +4, 0.18 eV at +3, 0.11 eV at +2, 0.04 eV at +1, 0.08 eV at 0, 0.04 eV at −1, 0.06 eV at −2 and 0.05 eV at −3.", "At a charge of −2 the defect can capture a hole from the valence-band top, which frees 5.06 eV. The atoms then move, by 2.9 amu^½ Å in mass-weighted distance, and give 1.92 eV to phonons, so the emission peaks at 3.14 eV. Of that relaxation, 0.47 eV is the correction for the cell's size, mostly for the ions' polarisation beyond it. The motion and its forces are only those within the cell. By the forces that set off that motion, the phonons' mean energy is 55 meV, and so the Huang–Rhys factor is 35. That makes the band 0.77 eV wide at half its height in the cold, and 0.86 eV at 300 K. The two states' parabolas cross 1.3 eV up, which is the classical barrier to capture without light. Any error in DD-RSH-CAM's gap passes into these energies. Stiff modes rule the phonons' mean energy, so the Huang–Rhys factor is a lower bound. This isn't the light of a transition within Pd's own d or f shells, which wasn't calculated. This hybrid's light, as it's calculated here, wasn't checked against measurement.", "Where Pd has a partly filled d or f shell, its levels are less sure, since its starting structures and spins come from semilocal functionals, and a hybrid too can misplace such a shell.", "In our tests on oxides of Zn, Cd or main-group metals, DD-RSH-CAM's gap was usually wider than the measured one, in nine of them by 0.7 eV on average. So this gap may be too wide, and levels may lie nearer one edge or both than is given.", "The search can miss holes that are trapped on separate anions, and the hybrid was given a further start for them only where its notes say so, on one choice of atoms. So a state with several holes may lie lower than any here, by some tenths of an eV or more, which would move or add levels on the valence band's side."]}, "run_times": ["HSE06 single point, with a search for lower states, in our DFT code, 2 runs (66 atoms): 251 to 289 s each on 8 vCPUs (AMD EPYC, Intel Xeon).", "HSE06 relaxation, with a search for lower states, in our DFT code, 10 runs (66 atoms): 174 to 2,186 s each on 8 vCPUs (AMD EPYC, Intel Xeon).", "HSE06 band edges of the host in our DFT code (6 atoms): 12 s on 16 vCPUs (AMD EPYC).", "HSE06 relaxation of the host's own cell in our DFT code (6 atoms): 43 s on 8 vCPUs (AMD EPYC).", "HSE06 band edges of the host in our DFT code (6 atoms): 22 s on 8 vCPUs (AMD EPYC).", "DD-RSH-CAM single point, with a search for lower states, in our DFT code, 2 runs (66 atoms): 415 to 480 s each on 8 vCPUs (AMD EPYC, Intel Xeon).", "DD-RSH-CAM relaxation, with a search for lower states, in our DFT code, 10 runs (66 atoms): 368 to 4,508 s each on 8 vCPUs (AMD EPYC, Intel Xeon).", "DD-RSH-CAM band edges of the host in our DFT code (6 atoms): 27 s on 16 vCPUs (AMD EPYC).", "DD-RSH-CAM relaxation of the host's own cell in our DFT code (6 atoms): 59 s on 8 vCPUs (AMD EPYC).", "DD-RSH-CAM band edges of the host in our DFT code (6 atoms): 104 s on 8 vCPUs (Intel Xeon).", "HSE06 single point of a reference in our DFT code, 2 runs (1 to 2 atoms): 21 to 32 s each on 8 vCPUs (AMD EPYC).", "r²SCAN single point, with a search for lower states, in our DFT code, 7 runs (66 atoms): 31 to 144 s each on 8 vCPUs (AMD EPYC, Intel Xeon).", "r²SCAN single point of a reference in our DFT code, 2 runs (1 to 2 atoms): 5 to 7 s each on 8 vCPUs (AMD EPYC).", "G₀W₀ of the host in our DFT code (6 atoms): 42 s on 16 vCPUs (AMD EPYC).", "G₀W₀ of a doped supercell in our DFT code, 2 runs (66 atoms): 46 to 143 s each on 16 vCPUs (AMD EPYC, Intel Xeon)."]}